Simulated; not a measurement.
{"material": "amorphous Zn₇₀Sn₁₈In₁₂ oxide", "nominal_atomic_percent": {"In": 5.36, "O": 55.36, "Sn": 8.04, "Zn": 31.25}, "how_its_cells_were_made": "The learned potential PET-MAD-S 1.6 cooled 6 melts of about 103 atoms (starting temperature 2300 to 3200 K) at 52 to 630 K/ps, with its pressure corrected to DFT's, to 45% of their starting temperature, and then to 300 K in a few ps. VASP, in r²SCAN+rVV10 without spin, then relaxed each glass's atoms and volume at 0 K. Springs kept the hot anions from pairing. So fast a quench leaves more disorder than a real glass has, and the composition may really crystallise or unmix.", "cell": "Number 6 of 6. One cell's values scatter about the glass's.", "atoms_in_the_cell": {"In": 6, "O": 57, "Sn": 8, "Zn": 32}, "structure": {"method": "A learned potential's quench, last relaxed in r²SCAN+rVV10 by our DFT code.", "cubic_cell_side_angstrom": 10.781, "positions_angstrom": {"In": [[1.66, 3.7, 3.77], [10.65, 9.53, 2.57], [6.67, 8.93, 7.77], [1.28, 1.67, 8.62], [0.94, 6.43, 1.68], [1.15, 10.04, 6.13]], "O": [[6.7, 9.49, 9.72], [9.52, 10.57, 9.56], [7.37, 6.96, 8.1], [4.11, 4.42, 1.82], [1.9, 3.2, 7.12], [1.78, 10.65, 2.23], [8.02, 1.87, 9.3], [7.21, 5.29, 5.41], [6.61, 0.75, 7.34], [4.01, 1.44, 1.89], [0.66, 5.75, 10.46], [8.36, 5.08, 10.29], [4.6, 2.93, 7.32], [7.4, 10.72, 4.17], [6.46, 2.61, 3.82], [1.26, 5.47, 4.75], [9.68, 5.83, 2.58], [1.0, 7.78, 3.35], [10.48, 3.08, 4.21], [10.27, 10.22, 4.72], [8.48, 1.97, 5.98], [2.69, 8.08, 9.05], [9.55, 7.49, 5.69], [8.36, 7.74, 0.37], [1.81, 0.84, 4.95], [2.57, 8.54, 5.79], [4.01, 9.64, 0.23], [9.46, 0.1, 1.47], [4.68, 0.68, 5.27], [4.66, 0.91, 9.42], [6.65, 10.68, 1.46], [4.65, 5.98, 6.9], [8.56, 2.72, 1.57], [0.97, 4.21, 1.89], [4.28, 6.39, 3.98], [4.12, 9.57, 3.56], [10.67, 0.85, 7.13], [3.03, 7.01, 1.36], [1.99, 5.94, 7.35], [5.81, 2.98, 10.59], [4.62, 9.13, 7.54], [9.73, 4.85, 7.33], [5.38, 6.7, 0.01], [10.52, 2.73, 9.68], [2.57, 0.27, 7.48], [0.62, 8.47, 0.82], [8.48, 9.68, 6.95], [2.36, 2.54, 10.39], [3.36, 2.7, 4.21], [1.67, 10.7, 9.89], [6.45, 8.47, 5.51], [6.1, 7.9, 2.24], [7.14, 3.79, 7.88], [3.5, 4.94, 9.54], [8.82, 8.5, 3.15], [10.34, 7.73, 8.81], [6.78, 5.29, 2.14]], "Sn": [[3.22, 0.59, 3.56], [6.59, 1.33, 5.38], [3.49, 10.05, 9.04], [8.49, 9.08, 5.01], [8.78, 0.65, 7.87], [4.88, 6.27, 2.04], [3.4, 4.51, 7.63], [6.03, 2.24, 8.69]], "Zn": [[8.04, 7.01, 2.16], [2.56, 8.95, 1.35], [5.75, 8.69, 0.41], [3.55, 6.76, 10.2], [7.13, 6.61, 10.02], [9.69, 6.61, 10.39], [0.98, 3.86, 10.73], [6.44, 5.44, 7.38], [4.78, 3.02, 2.89], [10.31, 1.42, 5.08], [3.38, 7.5, 7.25], [3.25, 1.78, 6.25], [5.24, 0.72, 0.48], [4.47, 9.46, 5.54], [9.45, 1.5, 0.06], [5.75, 6.69, 5.16], [7.96, 1.02, 2.41], [8.42, 3.91, 6.25], [9.25, 6.85, 7.45], [7.1, 4.42, 3.77], [10.37, 6.6, 4.25], [3.96, 3.59, 0.08], [6.01, 9.66, 3.04], [0.65, 4.74, 6.47], [7.27, 3.95, 0.68], [8.97, 3.82, 8.96], [0.19, 9.32, 9.89], [8.24, 9.73, 0.17], [9.8, 3.88, 2.49], [2.51, 7.11, 4.41], [2.27, 0.98, 0.71], [1.18, 6.75, 8.87]]}}, "density": {"method": "The volume that VASP's r²SCAN+rVV10 gave after the learned potential's quench.", "known_error": "It was 4% from the measured density (root mean square) in 45 oxide glasses and dense films.", "g_per_cm3": 6.15}, "thermal_conductivity": {"method": "Calculated by the harmonic theory of Allen and Feldman, in r²SCAN+rVV10 without spin, by our plane-wave PAW DFT code. That relaxed the cell's atoms again at its volume, to 0.003 eV/Å, and found its force constants by perturbation theory, at 500 eV and Γ. They were interpolated to 4×4×4 wavevectors, with the long-ranged forces of the Born charges. A mode's diffusivity sums its couplings to the others by the heat flux, and we gave that sum's delta function a Gaussian's standard deviation of 0.92 meV, which is four spacings of the lower half of the modes. The modes have Bose–Einstein statistics, and the structure is frozen at every temperature. Anharmonicity, the long free paths of sound waves, any electrons' heat and a film's interfaces are left out.", "known_error": "It usually reads low, and it failed its check on films. For about 55 bulk oxide glasses at room temperature, it gave a median 0.8 of the measured value, and 0.65 to 1.1 for eight in ten. About a quarter of those were measured as diffusivities, which we multiplied by our own heat capacities. For 19 oxide and nitride films the median was 0.8 too, but that range was 0.5 to 1.6, and it predicted the changes between one laboratory's films no better than assuming none. In–Zn and In–Ga–Zn oxides read 0.45 to 0.75, and no oxide of Hf or Zr could be checked. Other temperatures are nearly unchecked, and the cold values can be much lower still, as Si₃N₄'s was at 100 K.", "at_300_k_w_per_m_k": 0.837, "along_x_y_and_z_at_300_k_w_per_m_k": [0.836, 0.854, 0.82], "by_temperature_w_per_m_k": {"100 K": 0.479, "150 K": 0.627, "200 K": 0.725, "250 K": 0.792, "300 K": 0.837, "400 K": 0.89, "500 K": 0.919, "600 K": 0.936}}, "dielectric_response": {"method": "Perturbation theory in r²SCAN+rVV10 by our DFT code, on a shifted 2×2×2 mesh, with the ions' part from the harmonic modes at Γ. One soft mode can dominate that part in a cell.", "known_error": "These weren't themselves checked against measurements. In 356 oxide cells both constants were a median 2% above those of a method in VASP, whose static constant erred by about 25% against measured oxides. That one was 1.6 to 1.8 times too high for five of nine films with much La or Zr, and only 0.4 to 0.6 of the four highest measured constants, those of Nb₂O₅, SrTa₂O₆, LaLuO₃ and a bismuth borate.", "electronic_dielectric_constant": 4.46, "static_dielectric_constant": 13.4, "mean_born_charges_e": {"In": 3.23, "O": -2.1, "Sn": 3.95, "Zn": 2.14}}, "notes_on_the_results": {"remarks": ["1 of the 6 melts showed Bragg peaks at first, and ended amorphous only when cooled again, faster."]}, "run_times": ["r²SCAN+rVV10 relaxation, perturbation theory with a field and Allen–Feldman sums in our DFT code (103 atoms): 713 s on 16 vCPUs (AMD EPYC)."]}